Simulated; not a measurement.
{"formula": "Ca2Ni", "space_group": "C2/m", "property": "orbital make-up of the electronic states", "method": {"name": "r²SCAN+rVV10, with Löwdin's projections of the states", "program": "our DFT code", "known_error": "In our tests on 61 crystals, our DFT code and VASP agreed within 0.05 eV on a centre and 1 point on a share nine times in ten, but another choice of orbitals often changes a share by 10 to 60% of itself, and typically moves a centre by 0.1 eV, or by 0.3 for an early metal's d and 0.7 for a metal's p."}, "notes": ["Our DFT code projects the states on free atoms' orbitals, made orthogonal by Löwdin's method, and our own script averages over energy, so counts and shares are approximate.", "A shell's centre is the mean energy of the middle 80% of its filled states, over all its element's atoms, and its marks are the means around their 10% and 90% points. Its count includes its share of the bonds, so a formally empty shell has one too.", "Energies are from the Fermi level, and states are counted down to −12 eV. A shell may have gaps between its marks, so its centre is a mean and needn't be a level. Weight in a distant band can pull a mark far out, and the centre too.", "Densities of states are of both spins, and are converged to about 5%, except beside narrow peaks and in dips. Those at the Fermi level are averaged over about 0.1 eV, so beside a steep edge they take in its tail.", "The rest of the states lies in shells that aren't named, such as most elements' outer s, or in no orbital, as between the atoms. Most metals' empty p shells aren't projected on, so their neighbours' counts and shares take in part of that weight.", "The empty d shell of Ca is projected on for the shares, and not for the counts.", "The d shell of Ca is wide enough to take in part of the neighbours' states, so its weight at the Fermi level can be too high."], "values": {"filled_shells": {"Ni 3d": {"electrons_per_atom": 9.2, "centre_eV": -1.47, "lower_mark_eV": -2.2, "upper_mark_eV": -0.8}}, "states_at_the_fermi_level_per_eV_per_atom": 0.58, "mean_states_per_eV_per_atom_in_ranges_from_the_fermi_level": {"−1.5 to 0 eV": 1.57, "−0.3 to 0 eV": 0.5, "0 to 0.3 eV": 0.64, "0 to 1.5 eV": 0.96}, "shares_at_the_fermi_level_percent": {"Ca 3d": 45, "Ni 3d": 18, "the rest": 37}, "states_at_the_fermi_level_per_eV_per_atom_of_its_element": {"Ca 3d": 0.39, "Ni 3d": 0.31}}, "structure": {"cell": {"a": 12.454, "b": 3.956, "c": 8.458, "beta": 127.92}, "sites": [["Ca", "4i", 0.0749, 0, 0.3741], ["Ca", "4i", 0.3139, 0, 0.9059], ["Ni", "4i", 0.395, 0, 0.343]], "relaxed_in": "r²SCAN+rVV10", "starting_structure": "a calculated one from the Alexandria database"}, "ground_state": {"method": "r²SCAN+rVV10", "program": "our DFT code", "energy_above_hull_meV_per_atom": 52, "magnetic_order": "none"}, "notes_on_the_results": {"notes": ["Within 1.5 eV of the Fermi level the density of states, per eV and atom and averaged over about 0.1 eV, is highest (3.17) at −1.30 eV. It stays above half of that from −1.58 to −0.78 eV, which reaches beyond those 1.5 eV. Within 1.5 eV of the Fermi level it is lowest (0.49) at −0.35 eV.", "The remaining notes are on the crystal's structure and ground state.", "Another structure of this formula, one from OQMD in space group Pnma, lies 43 meV per atom below the crystal."]}, "run_times": {"this_property": ["Our DFT code, r²SCAN+rVV10 single point with density of states, 2 runs (6 atoms, 10×10×10 k-mesh, 18×18×18 k-mesh for the density of states): 70 s to 4.8 min each on 16 vCPUs.", "Of these, the runs added for the analysis of the shells (methods run: r²SCAN+rVV10) used 19 vCPU-minutes.", "Of these, the runs added for the analysis of the Fermi level (methods run: r²SCAN+rVV10) used 76 vCPU-minutes.", "A calculation may also rest on runs that weren't added for it."]}}